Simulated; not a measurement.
{"formula": "Co6Ni3Ir", "space_group": "P2_1/m", "property": "Bader charges", "method": {"name": "r²SCAN, with Bader's analysis of the density", "program": "our DFT code", "known_error": "In our tests on over 100 crystals, our DFT code's and VASP's mean charges of an element differed by 0.01 e in the median, and by about 0.3 e at most, in perchlorates, where our DFT code's match a calculation with all the electrons."}, "notes": ["Sites are numbered by element in the order of the structure's list, and are given only where an element's atoms differ by 0.05 e or more.", "A Bader charge is not an oxidation state: in a salt it's usually smaller, and in an alloy it also counts how the atoms share the space.", "Our own script averages the atoms' charges, and gives any maximum of the density on a bond between two like atoms of a non-metal or metalloid to those atoms.", "Electrons between the atoms, as in an electride, count as an atom's unless the density has a maximum there.", "The values leave out spin–orbit coupling.", "The remaining notes are on the crystal's structure and ground state.", "r²SCAN puts the magnetic metals Cr, Fe and Co too low in energy beside many of their compounds, so one that has been made can seem unstable, most of all where that element is among its competing phases.", "The magnetic orders were compared without spin–orbit coupling, which is strong on Ir, and can change which is lowest.", "r²SCAN can give a metal moments that are too large, or that the real one lacks, and can choose the wrong order."], "structure": {"cell": {"a": 6.646, "b": 4.057, "c": 8.727, "beta": 109.65}, "sites": [["Co", "2e", 0.0054, 0.25, 0.415], ["Co", "2e", 0.1971, 0.25, 0.2184], ["Co", "2e", 0.4065, 0.25, 0.0237], ["Co", "2e", 0.5936, 0.25, 0.321], ["Co", "2e", 0.7992, 0.25, 0.1093], ["Co", "2e", 0.7964, 0.25, 0.6167], ["Ni", "2e", 0.4052, 0.25, 0.518], ["Ni", "2e", 0.6077, 0.25, 0.8164], ["Ni", "2e", 0.9977, 0.25, 0.9198], ["Ir", "2e", 0.2054, 0.25, 0.7203]], "relaxed_in": "r²SCAN", "starting_structure": "a calculated one from the Alexandria database"}, "values": {"mean_charges_e": {"Co": 0.18, "Ni": -0.11, "Ir": -0.73}, "charges_of_unlike_sites_e": {"Co1": 0.2, "Co2": 0.13, "Co3": 0.15, "Co4": 0.21, "Co5": 0.19, "Co6": 0.17}, "mean_basin_volumes_Å3": {"Co": 10.4, "Ni": 10.7, "Ir": 16.2}}, "ground_state": {"method": "r²SCAN", "program": "our DFT code", "energy_above_hull_meV_per_atom": 10, "magnetic_order": "ferromagnetic"}, "run_times": {"this_property": ["Our DFT code, r²SCAN single point with Bader charges (20 atoms, 384 k-points, spin-polarised): 4.7 min on 16 vCPUs (Intel Xeon)."]}}